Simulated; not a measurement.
{"formula": "CaCuSb", "space_group": "P6_3/mmc", "property": "point defect", "of": {"defect": "Nd on Ca's site"}, "method": {"name": "HSE06 supercell at one k-point, with the atoms held where r²SCAN left them after a search in PBEsol, and corrected for its size, with the 4f electrons of Nd held in the core, as many as Nd³⁺ has", "program": "VASP 6.6.1, with our DFT code for the band gap and the permittivities, our DFT code for the step to the valence-band top, and pydefect 0.10.1 for the correction", "known_error": "This sort of defect wasn't checked systematically, but donors' levels deeper than 0.1 eV were 0.3 eV from measured ones on average, and anion vacancies' 0.5 eV; any level at which the 4f shell of Nd gains or loses an electron is missing, and so is any charge that needs one; those tests had no host whose gap r²SCAN closes. Any check of this hybrid's levels against measurement, here or in the notes, used r²SCAN's step from the supercell's highest filled level to the valence-band top. None was repeated with the hybrid's own step, which is used here. That step is calculated in our DFT code, and is taken to be the same in VASP."}, "notes": ["Charges from +1 to −3 were calculated, in a supercell of 48 atoms whose images lie 11.3 Å apart. There, at one mean-value k-point, away from Γ, VASP relaxed 18 defect structures with PBEsol, and then, with r²SCAN, the best at each charge that the defect held. A relaxation stops, often at its first step in the second functional, once it is predicted to gain under 4 meV more in the first or 8 meV in the second, and that gain is counted. One that runs out of steps may have up to 50 meV left. The size correction (after Kumagai and Oba) uses a static permittivity of 18 to 24 by axis, from our DFT code's perturbation theory with r²SCAN. That functional gives this crystal next to no gap, so the permittivity is a rough one, from a coarse k-mesh that avoids the points of high symmetry, and with the response to a field in HSE06.", "Only the nearest neighbours are listed, so longer bonds may be left out."], "caution": "Some of these results are doubtful; see the notes after them.", "values": {"host_band_gap_eV": 0.29, "stable_charges": [1, 0], "further_charges_may_be_stable": true, "transition_levels": [{"charges": "+1/0", "above_valence_band_eV": 0.03, "below_conduction_band_eV": 0.26}]}, "structure": {"cell": {"a": 4.432, "c": 8.241}, "sites": [["Ca", "2a", 0, 0, 0], ["Cu", "2c", "1/3", "2/3", 0.25], ["Sb", "2d", "1/3", "2/3", 0.75]], "relaxed_in": "r²SCAN", "starting_structure": "a measured one from the Crystallography Open Database"}, "ground_state": {"method": "r²SCAN", "program": "our DFT code", "energy_above_hull_meV_per_atom": 0, "magnetic_order": "none"}, "notes_on_the_results": {"notes": ["VASP then ran HSE06 on three of the defect's structures and on the perfect cell, with the atoms held. Those are the states that were stable in r²SCAN or might become so, and the hybrid hasn't tested any other charge. The valence-band top is the perfect cell's highest level, moved by HSE06's own step from its k-point to the true top, and the gap of 0.3 eV is HSE06's by our DFT code. Spin–orbit coupling is left out, and may narrow that gap by up to a few tenths of an eV. The step from the perfect cell's highest filled level to the valence-band top is 0.74 eV, by two HSE06 runs in our DFT code on r²SCAN's structures: the perfect supercell at its one k-point, and the crystal's own cell on a k-mesh. Having only one k-point shifts that level, usually downwards through the exact exchange, and counting the step from it cancels that error.", "As the Fermi level rises through the gap, the defect's charge goes from +1 to 0. (+1/0) lies 0.03 eV above the valence-band top and 0.26 eV below the conduction-band bottom. No negative state was found to be stable in the gap (though the crossing (0/−2) lies only 0.08 eV inside the conduction band).", "Counting from the valence-band top, the study from r²SCAN's energies, in the same gap, has (+1/0) at 0.12 eV.", "At a charge of +1, it has 6 Sb at 3.28 Å, 6 Cu at 3.28 Å and 8 Ca at 4.13 to 4.46 Å, where Ca had 6 Cu at 3.29 Å, 6 Sb at 3.29 Å and 8 Ca at 4.12 to 4.43 Å. At a charge of 0, with one unpaired electron and 46% of the atoms' spin on one Nd, it has 6 Cu at 3.23 to 3.29 Å, 6 Sb at 3.28 to 3.32 Å and 8 Ca at 4.15 to 4.43 Å, where Ca had 6 Cu at 3.29 Å, 6 Sb at 3.29 Å and 8 Ca at 4.12 to 4.43 Å.", "The 4f electrons of Nd are held in the core, so any band edge, level or trapping that they would bring is left out. At a charge of −1 the extra electrons spread widely from each of the search's usual starting structures that settled in PBEsol, whose conduction band lies too low. So four distorted starting structures were relaxed again at a k-point where that band lies 0.10 eV higher. The lowest structure that kept those electrons localised gave no such state back at the usual k-point, with its atoms held. A DX centre isn't ruled out.", "The level (+1/0) lies so near the valence-band top that the charge +1 may not be stable.", "The remaining notes are on the crystal's structure and ground state.", "The ground state's bands, in r²SCAN, touch or overlap only slightly, and that functional can close a real gap."]}, "run_times": {"this_property": ["Our DFT code, r²SCAN single point (6 atoms, 75 k-points): 5 s on 4 vCPUs (AMD EPYC).", "Our DFT code, HSE06 single point with band energies (6 atoms, 144 k-points, bands at 1 k-point): 30 s on 16 vCPUs (AMD EPYC).", "Our DFT code, r²SCAN single point with band energies (6 atoms, 196 k-points, bands at 4 k-points): 7 s on 4 vCPUs (AMD EPYC).", "Our DFT code, r²SCAN DFPT permittivity and Born charges with their ground state, stopped by an error (6 atoms, 75 k-points): 64 s on 16 vCPUs (AMD EPYC).", "Our DFT code, HSE06 DFPT permittivity and Born charges with their ground state (6 atoms, 75 k-points): 12 min on 16 vCPUs (AMD EPYC).", "Our DFT code, r²SCAN DFPT Γ-point phonons with their ground state (6 atoms, 75 k-points): 8.6 min on 4 vCPUs (AMD EPYC).", "pydefect, finite-size charge corrections, 23 runs: 2 to 4 s each on 4 vCPUs, summing to 54 s.", "Our DFT code, HSE06 single point of the perfect supercell for the step to the valence-band top (48 atoms, 1 k-point): 13 s on 16 vCPUs (Intel Xeon).", "Our DFT code, HSE06 single point with band edges for the step to the valence-band top (6 atoms, 147 k-points): 8 s on 16 vCPUs (Intel Xeon).", "Its runs, timed or not, include those on the perfect crystal, and the semilocal search for the defect's structures."]}}